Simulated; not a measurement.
{"formula": "K3NaNp2Se6", "space_group": "C2/m", "property": "refractive index and optical absorption", "method": {"name": "r²SCAN+rVV10 by independent particles, moved to HSE06's gap, without excitons, local fields, phonons or spin–orbit coupling", "program": "dft", "known_error": "We have no test on magnets, and in our tests on 54 other crystals with direct gaps over 1.2 eV, it missed the refractive index measured below the gap by 3% on average."}, "notes": ["In a magnet one shift for all transitions is crude, and those within an ion's own shell, which colour many such crystals, are missing. With Np, spin–orbit coupling could lower the edge by anything from almost nothing to about 1.2 eV, and no value from this spectrum is corrected for that. If p, d or f levels of Np form a band edge, spin–orbit coupling mixes them, which can brighten a weak or forbidden transition, though not one that parity forbids, and can shrink the spread between polarisations. r²SCAN+rVV10 misplaces the f levels of Np, so the transitions from or to them are unreliable.", "Spin–orbit coupling, which is left out, splits a partly filled f shell, and may change the gap and this spectrum markedly.", "The onsets share the error of HSE06's gap. We have no test on such magnets, and in our tests on four magnetic dioxides of actinides HSE06 missed the measured gap by 0.3 eV on average.", "The remaining notes are on the crystal's structure and ground state.", "A partly filled 5f shell has several states in r²SCAN, and a calculation can end in one that is up to 0.1 eV per atom above the lowest, with another gap and another ranking of the magnetic orders.", "The ground state's moments on neptunium are the spins alone, without the orbital moments that spin–orbit coupling brings. The real moments on neptunium, and their order, may be quite different, or they may vanish.", "r²SCAN puts the filled 5f levels of neptunium too high and the empty ones too low, so the real gap may be much wider than r²SCAN's.", "With spin–orbit coupling a gap in r²SCAN+rVV10 is usually too narrow, so it needn't be nearer the real one than the gap without.", "r²SCAN+rVV10 can choose the wrong magnetic order, or give one to a crystal that really has none."], "caution": "The crystal's structure or ground state is in some doubt; see the notes after the results.", "structure": {"cell": {"a": 7.355, "b": 12.734, "c": 7.889, "beta": 108.02}, "sites": [["K", "2a", 0, 0, 0], ["K", "4g", 0, 0.3424, 0], ["Na", "2d", 0, 0.5, 0.5], ["Np", "4h", 0, 0.1675, 0.5], ["Se", "4i", 0.2148, 0, 0.7053], ["Se", "8j", 0.2479, 0.3222, 0.7095]], "relaxed_in": "r²SCAN+rVV10", "starting_structure": "a calculated one from the Alexandria database"}, "values": {"refractive_index_at_long_wavelengths": 2.25, "electronic_permittivity": 5.06, "refractive_index_at_589_nm": 2.43, "refractive_index_at_589_nm_by_polarisation": {"perpendicular to the ab plane": 2.26, "at 21° from b": 2.5, "at 21° from a": 2.53}, "birefringence_at_long_wavelengths": 0.161, "birefringence_at_589_nm": 0.268, "abbe_number": null, "onset_of_direct_absorption_at_1_per_μm_eV": 2.46, "onset_above_band_gap_eV": 0.13, "onset_of_direct_absorption_at_10_per_μm_eV": 2.98, "direct_absorption_at_589_nm_per_μm": 0, "efficiency_of_an_ideal_solar_cell_0.5_μm_thick_by_direct_absorption_percent": 13.1}, "ground_state": {"method": "r²SCAN+rVV10", "program": "dft", "energy_above_hull_meV_per_atom": 0, "magnetic_order": "antiferromagnetic"}, "notes_on_the_results": {"notes": ["Every transition is moved up by 1.17 eV, which makes the least direct gap 2.35 eV, as in HSE06. The band gap in HSE06 is 2.33 eV, and without phonons nothing is absorbed between the two.", "The transition across r²SCAN+rVV10's least direct gap is forbidden or nearly so: its Kane energy 2|p|²/m is under 0.01 eV. The first transition at that point whose mean Kane energy is 1 eV or more lies 2.69 eV higher.", "Some polarisation reaches 1 per μm at 2.38 eV, and at 2.58 eV all of them do, a spread of 0.20 eV. The first polarisation lies at 32° from b and the last at 25° from c, 82° apart. In between, the strongest absorption falls back to 0.68 per μm, at 2.44 eV.", "Up to 9 eV, the mean ε₂, smoothed by 0.1 eV, has peaks of 5.1 at 4.6 eV and 5.3 at 5.4 eV.", "The mean index rises by 0.1570 from 656 to 486 nm, for an Abbe number of 9.1, which doesn't count, since the crystal absorbs at or near those wavelengths.", "Sunlight (AM1.5G) offers 8.5 mA/cm² above the band gap of 2.33 eV, of which a film 500 nm thick on a mirror, with no reflection at its front, absorbs 7.0. With only the radiative loss of a perfect absorber with that gap, a film's efficiency would be 13.1%.", "The remaining notes are on the crystal's structure and ground state.", "The ground state's band edges weren't searched for again with spin–orbit coupling, so its gap with that may be too wide."]}, "run_times": {"this_property": ["HSE06 single point with band energies, with its SCF unconverged (24 atoms, 12 k-points, bands at 6 k-points, spin-polarised): 4.7 min on 32 vCPUs (Intel Xeon).", "HSE06 single point with band energies, 2 runs (24 atoms, 12 k-points, bands at 6 k-points, spin-polarised): 20 to 34 min each on 32 vCPUs (Intel Xeon).", "PBEsol+U single point, with its SCF unconverged (24 atoms, 4 k-points, spin-polarised): 2.3 min on 4 vCPUs (Intel Xeon).", "PBEsol+U single point, 2 runs (24 atoms, 4 k-points, spin-polarised): 42 s to 7.6 min each on 4 vCPUs (Intel Xeon).", "PBEsol+U search for the lowest filling of the orbitals (24 atoms, 4 k-points, spin-polarised, light settings): 15 min on 4 vCPUs (Intel Xeon).", "r²SCAN+rVV10 single point with independent-particle optics, with its SCF unconverged, 2 runs (24 atoms, 60 k-points, spin-polarised): 14 min (1 k-point for the optics, 86 empty bands) and 21 min (172 empty bands) on 16 vCPUs (Intel Xeon).", "r²SCAN+rVV10 single point with independent-particle optics, 2 runs (24 atoms, 60 k-points, spin-polarised): 28 min (1 k-point for the optics, 86 empty bands) and 75 min (172 empty bands, k·p interpolation between the k-points) on 32 vCPUs (Intel Xeon).", "Together these used 97 vCPU-hours."]}}